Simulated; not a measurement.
{"material": "amorphous Nb₀.₉Zr₀.₁O₂.₄₅ on 4H-SiC", "family": "amorphous insulators on GaN and silicon carbide", "design": {"channel": "4H-SiC", "host": "Nb", "guest": "Zr", "share": 0.1, "nitrogen": 0}, "what": "one periodic stack of amorphous Nb₀.₉Zr₀.₁O₂.₄₅ and 4H-SiC(0001), with two interfaces", "formula": "Nb24Zr3C120H24O78Si120", "method": "Quenched from the melt with the learned potential PET-MAD, and partly relaxed in r²SCAN with the channel's inner planes held. The barriers use this stack's line-up, HSE06 edges for the channel, and dielectric-dependent PBE0 edges for the vibrating glass. The channel is two mirrored halves, whose backs are capped with hydrogen and face each other across a gap.", "check_against_measurements": {"summary": "Barriers for holes were compared with 18 photoemission values from three groups, mostly of simple oxides on GaN. A change of insulator within one group's values was 0.63 eV off, against 1.03 eV for predicting no change, but among the metal oxides alone it was hardly better than predicting no change. Barriers for electrons failed the same check (1.6 eV off, no better than no change), and oxynitrides, the interface's own dipole and the other properties are unchecked.", "properties": {"barrier for holes": {"bar": "missed, with an error in a change of 0.63 eV, where 0.5 was allowed and predicting no change gives 1.03", "least_change_taken_as_resolved": "0.65 eV"}}, "failed": {"barrier for electrons": "an error in a change of 1.63 eV, against a bar of 0.50 and 1.60 for predicting no change"}}, "known_limit": "Against 12 measured cases on GaN and SiC, ten of this method's conduction edges were within about 0.8 eV, as often high as low. MgO's was about 3 eV too low, and that of an oxide of Al and Ti 1.5 eV too high. So a change in the barrier for electrons between insulators was no better than predicting none.", "caveats": ["By our own rule, a cell is partly crystallised if its cations' strongest Bragg peak is over half a perfect crystal's. Glassy ones have 0.15 to 0.4 of it, and some lie between.", "The hybrid's gaps of these glasses can miss those of real films by about 2 eV either way. Silica's is 9.9 eV against a measured 8.9 (Afanas'ev and Stesmans, 2000), and MgO's barriers on GaN are 2.3 eV for holes and 0.1 for electrons, against a measured 1.2 and 2.8 (Supardan and colleagues, 2019)."], "quench_ps": 13.8, "partly_crystallised": false, "strongest_bragg_peak_of_the_cations": 0.3, "barriers_ev": {"electrons": -0.287, "holes": 2.533}, "r2scan_gap_at_one_k_point_ev": 1.418, "largest_force_left_ev_angstrom": 0.282, "structure_from_learned_potential": {"lattice_angstrom": [[9.228, 5.328, 0.0], [-9.228, 5.328, 0.0], [0.0, 0.0, 48.326]], "sites_fractional": [["Si", 0.0033, 0.5052, 0.5669], ["Si", 0.1686, 0.836, 0.5662], ["Si", 0.0029, 0.0033, 0.5666], ["Si", 0.1677, 0.3345, 0.5662], ["Si", 0.3351, 0.6688, 0.5662], ["Si", 0.3352, 0.1665, 0.5676], ["Si", 0.5056, 0.5051, 0.5658], ["Si", 0.6684, 0.8364, 0.5665], ["Si", 0.5032, 0.0075, 0.5673], ["Si", 0.6706, 0.3381, 0.5676], ["Si", 0.8395, 0.6763, 0.5681], ["Si", 0.8331, 0.1722, 0.5681], ["C", 0.1706, 0.6701, 0.5536], ["C", 0.3352, 0.0017, 0.5536], ["C", 0.1694, 0.1692, 0.5541], ["C", 0.3356, 0.5024, 0.5539], ["C", 0.5015, 0.8372, 0.5545], ["C", 0.5016, 0.336, 0.5547], ["C", 0.6714, 0.6717, 0.5537], ["C", 0.8348, 0.0041, 0.555], ["C", 0.6685, 0.1709, 0.5536], ["C", 0.8362, 0.5064, 0.5548], ["C", 0.0036, 0.8378, 0.5534], ["C", 0.0015, 0.3362, 0.5543], ["Si", 0.1674, 0.6673, 0.5148], ["Si", 0.3337, 0.0003, 0.515], ["Si", 0.1672, 0.1668, 0.515], ["Si", 0.3334, 0.5003, 0.5147], ["Si", 0.5, 0.8342, 0.5151], ["Si", 0.5002, 0.3334, 0.5153], ["Si", 0.668, 0.6675, 0.5149], ["Si", 0.8334, 0.0008, 0.5154], ["Si", 0.6669, 0.1674, 0.5151], ["Si", 0.8337, 0.5012, 0.5155], ["Si", 0.0004, 0.8338, 0.5148], ["Si", 0.9997, 0.3335, 0.5152], ["C", 0.1667, 0.5, 0.5021], ["C", 0.3333, 0.8333, 0.5021], ["C", 0.1667, 1.0, 0.5021], ["C", 0.3333, 0.3333, 0.5021], ["C", 0.5, 0.6667, 0.5021], ["C", 0.5, 0.1667, 0.5021], ["C", 0.6667, 0.5, 0.5021], ["C", 0.8333, 0.8333, 0.5021], ["C", 0.6667, 1.0, 0.5021], ["C", 0.8333, 0.3333, 0.5021], ["C", 0.0, 0.6667, 0.5021], ["C", 0.0, 0.1667, 0.5021], ["Si", 0.1667, 0.5, 0.4629], ["Si", 0.3333, 0.8333, 0.4629], ["Si", 0.1667, 1.0, 0.4629], ["Si", 0.3333, 0.3333, 0.4629], ["Si", 0.5, 0.6667, 0.4629], ["Si", 0.5, 0.1667, 0.4629], ["Si", 0.6667, 0.5, 0.4629], ["Si", 0.8333, 0.8333, 0.4629], ["Si", 0.6667, 1.0, 0.4629], ["Si", 0.8333, 0.3333, 0.4629], ["Si", 0.0, 0.6667, 0.4629], ["Si", 0.0, 0.1667, 0.4629], ["C", 0.1667, 0.6667, 0.4498], ["C", 0.3333, 0.0, 0.4498], ["C", 0.1667, 0.1667, 0.4498], ["C", 0.3333, 0.5, 0.4498], ["C", 0.5, 0.8333, 0.4498], ["C", 0.5, 0.3333, 0.4498], ["C", 0.6667, 0.6667, 0.4498], ["C", 0.8333, 0.0, 0.4498], ["C", 0.6667, 0.1667, 0.4498], ["C", 0.8333, 0.5, 0.4498], ["C", 0.0, 0.8333, 0.4498], ["C", 0.0, 0.3333, 0.4498], ["Si", 0.1667, 0.6667, 0.4108], ["Si", 0.3333, 0.0, 0.4108], ["Si", 0.1667, 0.1667, 0.4108], ["Si", 0.3333, 0.5, 0.4108], ["Si", 0.5, 0.8333, 0.4108], ["Si", 0.5, 0.3333, 0.4108], ["Si", 0.6667, 0.6667, 0.4108], ["Si", 0.8333, 0.0, 0.4108], ["Si", 0.6667, 0.1667, 0.4108], ["Si", 0.8333, 0.5, 0.4108], ["Si", 0.0, 0.8333, 0.4108], ["Si", 0.0, 0.3333, 0.4108], ["C", 1.0, 0.5, 0.3978], ["C", 0.1667, 0.8333, 0.3978], ["C", 0.0, 0.0, 0.3978], ["C", 0.1667, 0.3333, 0.3978], ["C", 0.3333, 0.6667, 0.3978], ["C", 0.3333, 0.1667, 0.3978], ["C", 0.5, 0.5, 0.3978], ["C", 0.6667, 0.8333, 0.3978], ["C", 0.5, 1.0, 0.3978], ["C", 0.6667, 0.3333, 0.3978], ["C", 0.8333, 0.6667, 0.3978], ["C", 0.8333, 0.1667, 0.3978], ["Si", 1.0, 0.5, 0.3587], ["Si", 0.1667, 0.8333, 0.3587], ["Si", 0.0, 0.0, 0.3587], ["Si", 0.1667, 0.3333, 0.3587], ["Si", 0.3333, 0.6667, 0.3587], ["Si", 0.3333, 0.1667, 0.3587], ["Si", 0.5, 0.5, 0.3587], ["Si", 0.6667, 0.8333, 0.3587], ["Si", 0.5, 1.0, 0.3587], ["Si", 0.6667, 0.3333, 0.3587], ["Si", 0.8333, 0.6667, 0.3587], ["Si", 0.8333, 0.1667, 0.3587], ["C", 0.1667, 0.6667, 0.3456], ["C", 0.3333, 0.0, 0.3456], ["C", 0.1667, 0.1667, 0.3456], ["C", 0.3333, 0.5, 0.3456], ["C", 0.5, 0.8333, 0.3456], ["C", 0.5, 0.3333, 0.3456], ["C", 0.6667, 0.6667, 0.3456], ["C", 0.8333, 0.0, 0.3456], ["C", 0.6667, 0.1667, 0.3456], ["C", 0.8333, 0.5, 0.3456], ["C", 0.0, 0.8333, 0.3456], ["C", 0.0, 0.3333, 0.3456], ["H", 0.1667, 0.6667, 0.3235], ["H", 0.3333, 0.0, 0.3235], ["H", 0.1667, 0.1667, 0.3235], ["H", 0.3333, 0.5, 0.3235], ["H", 0.5, 0.8333, 0.3235], ["H", 0.5, 0.3333, 0.3235], ["H", 0.6667, 0.6667, 0.3235], ["H", 0.8333, 0.0, 0.3235], ["H", 0.6667, 0.1667, 0.3235], ["H", 0.8333, 0.5, 0.3235], ["H", 0.0, 0.8333, 0.3235], ["H", 0.0, 0.3333, 0.3235], ["Si", 0.9945, 0.4981, 0.9996], ["Si", 0.1659, 0.8345, 0.9998], ["Si", 0.0046, 0.0006, 0.9985], ["Si", 0.1658, 0.3373, 0.9993], ["Si", 0.3334, 0.6688, 0.0001], ["Si", 0.3344, 0.1662, 0.9982], ["Si", 0.4972, 0.5029, 0.9986], ["Si", 0.6692, 0.8414, 0.9986], ["Si", 0.4999, 0.0038, 0.0006], ["Si", 0.6658, 0.333, 0.0007], ["Si", 0.8325, 0.666, 0.0002], ["Si", 0.8356, 0.1691, 0.0002], ["C", 0.1641, 0.6659, 0.012], ["C", 0.3322, 0.0012, 0.0133], ["C", 0.1688, 0.1699, 0.0115], ["C", 0.3324, 0.5014, 0.013], ["C", 0.5006, 0.8359, 0.0126], ["C", 0.4985, 0.3354, 0.0119], ["C", 0.665, 0.6701, 0.0115], ["C", 0.8375, 0.0028, 0.0122], ["C", 0.6686, 0.1681, 0.0135], ["C", 0.8316, 0.4995, 0.0137], ["C", 0.9993, 0.8337, 0.013], ["C", 0.0, 0.3353, 0.0131], ["Si", 0.166, 0.6664, 0.0517], ["Si", 0.3329, 0.0004, 0.052], ["Si", 0.1672, 0.1672, 0.0513], ["Si", 0.3332, 0.4999, 0.0519], ["Si", 0.5003, 0.8337, 0.0518], ["Si", 0.4992, 0.3336, 0.0515], ["Si", 0.6661, 0.6674, 0.0514], ["Si", 0.8343, 0.0002, 0.0516], ["Si", 0.6672, 0.167, 0.0523], ["Si", 0.8332, 0.4998, 0.0523], ["Si", 0.9999, 0.8337, 0.0519], ["Si", 0.0, 0.3337, 0.052], ["C", 0.1667, 0.5, 0.065], ["C", 0.3333, 0.8333, 0.065], ["C", 0.1667, 1.0, 0.065], ["C", 0.3333, 0.3333, 0.065], ["C", 0.5, 0.6667, 0.065], ["C", 0.5, 0.1667, 0.065], ["C", 0.6667, 0.5, 0.065], ["C", 0.8333, 0.8333, 0.065], ["C", 0.6667, 1.0, 0.065], ["C", 0.8333, 0.3333, 0.065], ["C", 0.0, 0.6667, 0.065], ["C", 0.0, 0.1667, 0.065], ["Si", 0.1667, 0.5, 0.1042], ["Si", 0.3333, 0.8333, 0.1042], ["Si", 0.1667, 1.0, 0.1042], ["Si", 0.3333, 0.3333, 0.1042], ["Si", 0.5, 0.6667, 0.1042], ["Si", 0.5, 0.1667, 0.1042], ["Si", 0.6667, 0.5, 0.1042], ["Si", 0.8333, 0.8333, 0.1042], ["Si", 0.6667, 1.0, 0.1042], ["Si", 0.8333, 0.3333, 0.1042], ["Si", 0.0, 0.6667, 0.1042], ["Si", 0.0, 0.1667, 0.1042], ["C", 0.1667, 0.6667, 0.1173], ["C", 0.3333, 0.0, 0.1173], ["C", 0.1667, 0.1667, 0.1173], ["C", 0.3333, 0.5, 0.1173], ["C", 0.5, 0.8333, 0.1173], ["C", 0.5, 0.3333, 0.1173], ["C", 0.6667, 0.6667, 0.1173], ["C", 0.8333, 0.0, 0.1173], ["C", 0.6667, 0.1667, 0.1173], ["C", 0.8333, 0.5, 0.1173], ["C", 0.0, 0.8333, 0.1173], ["C", 0.0, 0.3333, 0.1173], ["Si", 0.1667, 0.6667, 0.1563], ["Si", 0.3333, 0.0, 0.1563], ["Si", 0.1667, 0.1667, 0.1563], ["Si", 0.3333, 0.5, 0.1563], ["Si", 0.5, 0.8333, 0.1563], ["Si", 0.5, 0.3333, 0.1563], ["Si", 0.6667, 0.6667, 0.1563], ["Si", 0.8333, 0.0, 0.1563], ["Si", 0.6667, 0.1667, 0.1563], ["Si", 0.8333, 0.5, 0.1563], ["Si", 0.0, 0.8333, 0.1563], ["Si", 0.0, 0.3333, 0.1563], ["C", 1.0, 0.5, 0.1692], ["C", 0.1667, 0.8333, 0.1692], ["C", 0.0, 0.0, 0.1692], ["C", 0.1667, 0.3333, 0.1692], ["C", 0.3333, 0.6667, 0.1692], ["C", 0.3333, 0.1667, 0.1692], ["C", 0.5, 0.5, 0.1692], ["C", 0.6667, 0.8333, 0.1692], ["C", 0.5, 1.0, 0.1692], ["C", 0.6667, 0.3333, 0.1692], ["C", 0.8333, 0.6667, 0.1692], ["C", 0.8333, 0.1667, 0.1692], ["Si", 1.0, 0.5, 0.2084], ["Si", 0.1667, 0.8333, 0.2084], ["Si", 0.0, 0.0, 0.2084], ["Si", 0.1667, 0.3333, 0.2084], ["Si", 0.3333, 0.6667, 0.2084], ["Si", 0.3333, 0.1667, 0.2084], ["Si", 0.5, 0.5, 0.2084], ["Si", 0.6667, 0.8333, 0.2084], ["Si", 0.5, 1.0, 0.2084], ["Si", 0.6667, 0.3333, 0.2084], ["Si", 0.8333, 0.6667, 0.2084], ["Si", 0.8333, 0.1667, 0.2084], ["C", 0.1667, 0.6667, 0.2215], ["C", 0.3333, 0.0, 0.2215], ["C", 0.1667, 0.1667, 0.2215], ["C", 0.3333, 0.5, 0.2215], ["C", 0.5, 0.8333, 0.2215], ["C", 0.5, 0.3333, 0.2215], ["C", 0.6667, 0.6667, 0.2215], ["C", 0.8333, 0.0, 0.2215], ["C", 0.6667, 0.1667, 0.2215], ["C", 0.8333, 0.5, 0.2215], ["C", 0.0, 0.8333, 0.2215], ["C", 0.0, 0.3333, 0.2215], ["H", 0.1667, 0.6667, 0.2436], ["H", 0.3333, 0.0, 0.2436], ["H", 0.1667, 0.1667, 0.2436], ["H", 0.3333, 0.5, 0.2436], ["H", 0.5, 0.8333, 0.2436], ["H", 0.5, 0.3333, 0.2436], ["H", 0.6667, 0.6667, 0.2436], ["H", 0.8333, 0.0, 0.2436], ["H", 0.6667, 0.1667, 0.2436], ["H", 0.8333, 0.5, 0.2436], ["H", 0.0, 0.8333, 0.2436], ["H", 0.0, 0.3333, 0.2436], ["O", 0.0042, 0.9989, 0.6004], ["O", 0.9714, 0.4782, 0.9653], ["O", 0.4611, 0.7315, 0.9161], ["Zr", 0.1377, 0.6622, 0.6304], ["O", 0.4416, 0.4971, 0.9051], ["O", 0.0429, 0.3771, 0.8695], ["Nb", 0.7165, 0.7775, 0.6845], ["O", 0.2764, 0.743, 0.7436], ["O", 0.7728, 0.1103, 0.6569], ["Nb", 0.7741, 0.6726, 0.8355], ["O", 0.6245, 0.067, 0.9208], ["Zr", 0.7053, 0.2205, 0.6301], ["O", 0.3864, 0.4804, 0.6453], ["O", 0.3377, 0.6637, 0.9664], ["Nb", 0.3724, 0.8094, 0.7807], ["O", 0.7514, 0.6259, 0.6804], ["O", 0.1275, 0.482, 0.6477], ["O", 0.8489, 0.1769, 0.9659], ["O", 0.0485, 0.0051, 0.9098], ["Nb", 0.6479, 0.9291, 0.8309], ["O", 0.5057, 0.1461, 0.6488], ["O", 0.6448, 0.8173, 0.6008], ["O", 0.3326, 0.0417, 0.9186], ["O", 0.0461, 0.4634, 0.7506], ["O", 0.5141, 0.9452, 0.8087], ["O", 0.1863, 0.4751, 0.9201], ["Nb", 0.5005, 0.6601, 0.8823], ["O", 0.3036, 0.6473, 0.7985], ["Nb", 0.0115, 0.3563, 0.9383], ["O", 0.3419, 0.6623, 0.6018], ["O", 0.8583, 0.5049, 0.7179], ["O", 0.6482, 0.5067, 0.824], ["O", 0.1719, 0.3313, 0.6003], ["O", 0.5764, 0.751, 0.658], ["O", 0.6354, 0.7446, 0.7191], ["O", 0.8069, 0.3894, 0.6581], ["Nb", 0.1474, 0.9639, 0.9379], ["O", 0.1609, 0.355, 0.9652], ["Nb", 0.0161, 0.0884, 0.834], ["Nb", 0.7459, 0.9143, 0.7467], ["O", 0.5668, 0.859, 0.7625], ["O", 0.0703, 0.033, 0.8003], ["O", 0.0221, 0.5244, 0.5999], ["O", 0.5053, 0.021, 0.6012], ["O", 0.1659, 0.8432, 0.9663], ["O", 0.5071, 0.0234, 0.9675], ["O", 0.0836, 0.5779, 0.8395], ["O", 0.8398, 0.096, 0.8296], ["O", 0.66, 0.3277, 0.9667], ["O", 0.1692, 0.2544, 0.8453], ["Nb", 0.5077, 0.1523, 0.9379], ["O", 0.6793, 0.8728, 0.965], ["O", 0.7804, 0.3621, 0.8558], ["O", 0.3564, 0.5724, 0.8549], ["Nb", 0.8815, 0.5455, 0.6815], ["O", 0.8495, 0.1164, 0.7565], ["Nb", 0.194, 0.3615, 0.6386], ["Zr", 0.7875, 0.5016, 0.9376], ["O", 0.9554, 0.2974, 0.6992], ["O", 0.6763, 0.3379, 0.6009], ["O", 0.3372, 0.1527, 0.964], ["O", 0.0972, 0.1988, 0.6608], ["O", 0.8533, 0.71, 0.6014], ["O", 0.9532, 0.9298, 0.8573], ["O", 0.8622, 0.8605, 0.7636], ["Nb", 0.1619, 0.4564, 0.8395], ["O", 0.7616, 0.6378, 0.9142], ["O", 0.6076, 0.3217, 0.9184], ["O", 0.7744, 0.8957, 0.9095], ["O", 0.6832, 0.6983, 0.8693], ["O", 0.0352, 0.7785, 0.918], ["Nb", 0.3724, 0.5577, 0.9381], ["O", 0.8289, 0.6485, 0.9672], ["O", 0.8756, 0.8955, 0.6561], ["O", 0.9191, 0.45, 0.9127], ["Nb", 0.351, 0.0157, 0.6287], ["O", 0.9324, 0.7217, 0.8072], ["O", 0.9839, 0.6934, 0.6474], ["Nb", 0.9172, 0.1437, 0.6811], ["O", 0.7977, 0.328, 0.7863], ["O", 0.4804, 0.5081, 0.9644], ["Nb", 0.8993, 0.8119, 0.8965], ["Nb", 0.7508, 0.0132, 0.9347], ["O", 0.6978, 0.7968, 0.8176], ["O", 0.0235, 0.9995, 0.9647], ["O", 0.0312, 0.7627, 0.7468], ["Nb", 0.9804, 0.8639, 0.629], ["O", 0.3241, 0.8355, 0.6422], ["O", 0.3343, 0.1481, 0.6009], ["O", 0.9045, 0.6641, 0.866], ["O", 0.1691, 0.9848, 0.6435], ["Nb", 0.0434, 0.8577, 0.7825], ["Nb", 0.9355, 0.4902, 0.8707], ["Nb", 0.9365, 0.3058, 0.7754], ["O", 0.5633, 0.8648, 0.8641], ["Nb", 0.0826, 0.633, 0.7315], ["O", 0.2315, 0.8814, 0.7863], ["Nb", 0.5007, 0.6655, 0.6224], ["O", 0.0908, 0.6439, 0.6919], ["O", 0.9261, 0.1868, 0.9186], ["O", 0.5165, 0.5304, 0.5997], ["O", 0.8242, 0.1807, 0.6014], ["O", 0.1663, 0.8319, 0.6004], ["O", 0.8371, 0.975, 0.706], ["O", 0.0695, 0.3447, 0.8054]]}, "structure_after_r2scan": {"lattice_angstrom": [[9.228, 5.328, 0.0], [-9.228, 5.328, 0.0], [0.0, 0.0, 48.326]], "sites_fractional": [["Si", 0.0002, 0.501, 0.5668], ["Si", 0.1659, 0.8329, 0.5663], ["Si", 0.0006, 0.0, 0.5669], ["Si", 0.1653, 0.3313, 0.5666], ["Si", 0.3322, 0.6655, 0.5659], ["Si", 0.3329, 0.1632, 0.5678], ["Si", 0.5028, 0.5008, 0.5657], ["Si", 0.6652, 0.8318, 0.5665], ["Si", 0.5012, 0.0038, 0.5673], ["Si", 0.6683, 0.3344, 0.5677], ["Si", 0.8369, 0.6723, 0.5682], ["Si", 0.8312, 0.1675, 0.568], ["C", 0.1677, 0.6671, 0.5537], ["C", 0.3333, 0.9986, 0.5539], ["C", 0.1674, 0.1664, 0.5544], ["C", 0.3333, 0.4991, 0.5541], ["C", 0.4992, 0.8342, 0.5545], ["C", 0.4996, 0.3324, 0.5548], ["C", 0.6689, 0.6679, 0.5539], ["C", 0.8325, 1.0, 0.5551], ["C", 0.6669, 0.1676, 0.5537], ["C", 0.8338, 0.5031, 0.5548], ["C", 0.0014, 0.8349, 0.5536], ["C", 0.9995, 0.3329, 0.5544], ["Si", 0.1671, 0.6669, 0.5147], ["Si", 0.3334, 0.9998, 0.515], ["Si", 0.1668, 0.1663, 0.5151], ["Si", 0.333, 0.4996, 0.5148], ["Si", 0.4997, 0.8338, 0.515], ["Si", 0.4999, 0.3328, 0.5153], ["Si", 0.6677, 0.667, 0.5149], ["Si", 0.833, 1.0, 0.5154], ["Si", 0.6667, 0.1669, 0.5151], ["Si", 0.8332, 0.5007, 0.5155], ["Si", 0.0001, 0.8334, 0.5149], ["Si", 0.9994, 0.3329, 0.5152], ["C", 0.1667, 0.5, 0.5021], ["C", 0.3333, 0.8333, 0.5021], ["C", 0.1667, 1.0, 0.5021], ["C", 0.3333, 0.3333, 0.5021], ["C", 0.5, 0.6667, 0.5021], ["C", 0.5, 0.1667, 0.5021], ["C", 0.6667, 0.5, 0.5021], ["C", 0.8333, 0.8333, 0.5021], ["C", 0.6667, 1.0, 0.5021], ["C", 0.8333, 0.3333, 0.5021], ["C", 0.0, 0.6667, 0.5021], ["C", 0.0, 0.1667, 0.5021], ["Si", 0.1667, 0.5, 0.4629], ["Si", 0.3333, 0.8333, 0.4629], ["Si", 0.1667, 1.0, 0.4629], ["Si", 0.3333, 0.3333, 0.4629], ["Si", 0.5, 0.6667, 0.4629], ["Si", 0.5, 0.1667, 0.4629], ["Si", 0.6667, 0.5, 0.4629], ["Si", 0.8333, 0.8333, 0.4629], ["Si", 0.6667, 1.0, 0.4629], ["Si", 0.8333, 0.3333, 0.4629], ["Si", 0.0, 0.6667, 0.4629], ["Si", 0.0, 0.1667, 0.4629], ["C", 0.1667, 0.6667, 0.4498], ["C", 0.3333, 0.0, 0.4498], ["C", 0.1667, 0.1667, 0.4498], ["C", 0.3333, 0.5, 0.4498], ["C", 0.5, 0.8333, 0.4498], ["C", 0.5, 0.3333, 0.4498], ["C", 0.6667, 0.6667, 0.4498], ["C", 0.8333, 0.0, 0.4498], ["C", 0.6667, 0.1667, 0.4498], ["C", 0.8333, 0.5, 0.4498], ["C", 0.0, 0.8333, 0.4498], ["C", 0.0, 0.3333, 0.4498], ["Si", 0.1667, 0.6667, 0.4108], ["Si", 0.3333, 0.0, 0.4108], ["Si", 0.1667, 0.1667, 0.4108], ["Si", 0.3333, 0.5, 0.4108], ["Si", 0.5, 0.8333, 0.4108], ["Si", 0.5, 0.3333, 0.4108], ["Si", 0.6667, 0.6667, 0.4108], ["Si", 0.8333, 0.0, 0.4108], ["Si", 0.6667, 0.1667, 0.4108], ["Si", 0.8333, 0.5, 0.4108], ["Si", 0.0, 0.8333, 0.4108], ["Si", 0.0, 0.3333, 0.4108], ["C", 1.0, 0.5, 0.3978], ["C", 0.1667, 0.8333, 0.3978], ["C", 0.0, 0.0, 0.3978], ["C", 0.1667, 0.3333, 0.3978], ["C", 0.3333, 0.6667, 0.3978], ["C", 0.3333, 0.1667, 0.3978], ["C", 0.5, 0.5, 0.3978], ["C", 0.6667, 0.8333, 0.3978], ["C", 0.5, 1.0, 0.3978], ["C", 0.6667, 0.3333, 0.3978], ["C", 0.8333, 0.6667, 0.3978], ["C", 0.8333, 0.1667, 0.3978], ["Si", 1.0, 0.5, 0.3587], ["Si", 0.1667, 0.8333, 0.3587], ["Si", 0.0, 0.0, 0.3587], ["Si", 0.1667, 0.3333, 0.3587], ["Si", 0.3333, 0.6667, 0.3587], ["Si", 0.3333, 0.1667, 0.3587], ["Si", 0.5, 0.5, 0.3587], ["Si", 0.6667, 0.8333, 0.3587], ["Si", 0.5, 1.0, 0.3587], ["Si", 0.6667, 0.3333, 0.3587], ["Si", 0.8333, 0.6667, 0.3587], ["Si", 0.8333, 0.1667, 0.3587], ["C", 0.1667, 0.6667, 0.3456], ["C", 0.3333, 0.0, 0.3456], ["C", 0.1667, 0.1667, 0.3456], ["C", 0.3333, 0.5, 0.3456], ["C", 0.5, 0.8333, 0.3456], ["C", 0.5, 0.3333, 0.3456], ["C", 0.6667, 0.6667, 0.3456], ["C", 0.8333, 0.0, 0.3456], ["C", 0.6667, 0.1667, 0.3456], ["C", 0.8333, 0.5, 0.3456], ["C", 0.0, 0.8333, 0.3456], ["C", 0.0, 0.3333, 0.3456], ["H", 0.1667, 0.6667, 0.3235], ["H", 0.3333, 0.0, 0.3235], ["H", 0.1667, 0.1667, 0.3235], ["H", 0.3333, 0.5, 0.3235], ["H", 0.5, 0.8333, 0.3235], ["H", 0.5, 0.3333, 0.3235], ["H", 0.6667, 0.6667, 0.3235], ["H", 0.8333, 0.0, 0.3235], ["H", 0.6667, 0.1667, 0.3235], ["H", 0.8333, 0.5, 0.3235], ["H", 0.0, 0.8333, 0.3235], ["H", 0.0, 0.3333, 0.3235], ["Si", 0.9939, 0.4956, 0.9998], ["Si", 0.165, 0.8309, 0.0006], ["Si", 0.0041, 0.9963, 0.9982], ["Si", 0.1656, 0.3354, 0.9998], ["Si", 0.3332, 0.6664, 0.0005], ["Si", 0.337, 0.1675, 0.9995], ["Si", 0.4964, 0.4995, 1.0], ["Si", 0.6679, 0.8388, 0.9987], ["Si", 0.4984, 0.0016, 0.0009], ["Si", 0.6662, 0.3317, 0.0011], ["Si", 0.8311, 0.6628, 0.0007], ["Si", 0.8337, 0.166, 0.0003], ["C", 0.1641, 0.6633, 0.0122], ["C", 0.331, 0.9991, 0.0135], ["C", 0.1678, 0.1675, 0.0112], ["C", 0.3316, 0.4993, 0.0135], ["C", 0.4998, 0.8342, 0.0126], ["C", 0.5002, 0.3348, 0.013], ["C", 0.6646, 0.6684, 0.0117], ["C", 0.8374, 0.0002, 0.012], ["C", 0.6676, 0.1658, 0.0136], ["C", 0.8318, 0.4978, 0.0139], ["C", 0.9986, 0.8309, 0.0131], ["C", 0.9992, 0.3326, 0.013], ["Si", 0.1658, 0.6657, 0.0518], ["Si", 0.3328, 1.0, 0.0521], ["Si", 0.1668, 0.1667, 0.0513], ["Si", 0.3329, 0.4996, 0.0522], ["Si", 0.5001, 0.8334, 0.0518], ["Si", 0.4999, 0.3337, 0.052], ["Si", 0.666, 0.6672, 0.0515], ["Si", 0.8344, 0.9998, 0.0515], ["Si", 0.6671, 0.1666, 0.0523], ["Si", 0.8332, 0.4994, 0.0524], ["Si", 0.9997, 0.8332, 0.052], ["Si", 0.9998, 0.3332, 0.0521], ["C", 0.1667, 0.5, 0.065], ["C", 0.3333, 0.8333, 0.065], ["C", 0.1667, 1.0, 0.065], ["C", 0.3333, 0.3333, 0.065], ["C", 0.5, 0.6667, 0.065], ["C", 0.5, 0.1667, 0.065], ["C", 0.6667, 0.5, 0.065], ["C", 0.8333, 0.8333, 0.065], ["C", 0.6667, 1.0, 0.065], ["C", 0.8333, 0.3333, 0.065], ["C", 0.0, 0.6667, 0.065], ["C", 0.0, 0.1667, 0.065], ["Si", 0.1667, 0.5, 0.1042], ["Si", 0.3333, 0.8333, 0.1042], ["Si", 0.1667, 1.0, 0.1042], ["Si", 0.3333, 0.3333, 0.1042], ["Si", 0.5, 0.6667, 0.1042], ["Si", 0.5, 0.1667, 0.1042], ["Si", 0.6667, 0.5, 0.1042], ["Si", 0.8333, 0.8333, 0.1042], ["Si", 0.6667, 1.0, 0.1042], ["Si", 0.8333, 0.3333, 0.1042], ["Si", 0.0, 0.6667, 0.1042], ["Si", 0.0, 0.1667, 0.1042], ["C", 0.1667, 0.6667, 0.1173], ["C", 0.3333, 0.0, 0.1173], ["C", 0.1667, 0.1667, 0.1173], ["C", 0.3333, 0.5, 0.1173], ["C", 0.5, 0.8333, 0.1173], ["C", 0.5, 0.3333, 0.1173], ["C", 0.6667, 0.6667, 0.1173], ["C", 0.8333, 0.0, 0.1173], ["C", 0.6667, 0.1667, 0.1173], ["C", 0.8333, 0.5, 0.1173], ["C", 0.0, 0.8333, 0.1173], ["C", 0.0, 0.3333, 0.1173], ["Si", 0.1667, 0.6667, 0.1563], ["Si", 0.3333, 0.0, 0.1563], ["Si", 0.1667, 0.1667, 0.1563], ["Si", 0.3333, 0.5, 0.1563], ["Si", 0.5, 0.8333, 0.1563], ["Si", 0.5, 0.3333, 0.1563], ["Si", 0.6667, 0.6667, 0.1563], ["Si", 0.8333, 0.0, 0.1563], ["Si", 0.6667, 0.1667, 0.1563], ["Si", 0.8333, 0.5, 0.1563], ["Si", 0.0, 0.8333, 0.1563], ["Si", 0.0, 0.3333, 0.1563], ["C", 1.0, 0.5, 0.1692], ["C", 0.1667, 0.8333, 0.1692], ["C", 0.0, 0.0, 0.1692], ["C", 0.1667, 0.3333, 0.1692], ["C", 0.3333, 0.6667, 0.1692], ["C", 0.3333, 0.1667, 0.1692], ["C", 0.5, 0.5, 0.1692], ["C", 0.6667, 0.8333, 0.1692], ["C", 0.5, 1.0, 0.1692], ["C", 0.6667, 0.3333, 0.1692], ["C", 0.8333, 0.6667, 0.1692], ["C", 0.8333, 0.1667, 0.1692], ["Si", 1.0, 0.5, 0.2084], ["Si", 0.1667, 0.8333, 0.2084], ["Si", 0.0, 0.0, 0.2084], ["Si", 0.1667, 0.3333, 0.2084], ["Si", 0.3333, 0.6667, 0.2084], ["Si", 0.3333, 0.1667, 0.2084], ["Si", 0.5, 0.5, 0.2084], ["Si", 0.6667, 0.8333, 0.2084], ["Si", 0.5, 1.0, 0.2084], ["Si", 0.6667, 0.3333, 0.2084], ["Si", 0.8333, 0.6667, 0.2084], ["Si", 0.8333, 0.1667, 0.2084], ["C", 0.1667, 0.6667, 0.2215], ["C", 0.3333, 0.0, 0.2215], ["C", 0.1667, 0.1667, 0.2215], ["C", 0.3333, 0.5, 0.2215], ["C", 0.5, 0.8333, 0.2215], ["C", 0.5, 0.3333, 0.2215], ["C", 0.6667, 0.6667, 0.2215], ["C", 0.8333, 0.0, 0.2215], ["C", 0.6667, 0.1667, 0.2215], ["C", 0.8333, 0.5, 0.2215], ["C", 0.0, 0.8333, 0.2215], ["C", 0.0, 0.3333, 0.2215], ["H", 0.1667, 0.6667, 0.2436], ["H", 0.3333, 0.0, 0.2436], ["H", 0.1667, 0.1667, 0.2436], ["H", 0.3333, 0.5, 0.2436], ["H", 0.5, 0.8333, 0.2436], ["H", 0.5, 0.3333, 0.2436], ["H", 0.6667, 0.6667, 0.2436], ["H", 0.8333, 0.0, 0.2436], ["H", 0.6667, 0.1667, 0.2436], ["H", 0.8333, 0.5, 0.2436], ["H", 0.0, 0.8333, 0.2436], ["H", 0.0, 0.3333, 0.2436], ["O", 0.0, 0.9935, 0.6009], ["O", 0.9704, 0.4733, 0.9656], ["O", 0.4301, 0.6929, 0.9158], ["Zr", 0.1299, 0.6525, 0.6299], ["O", 0.404, 0.4517, 0.9082], ["O", 0.0065, 0.3285, 0.8719], ["Nb", 0.6989, 0.7643, 0.683], ["O", 0.1989, 0.6313, 0.7465], ["O", 0.7696, 0.1142, 0.66], ["Nb", 0.7116, 0.5984, 0.8377], ["O", 0.6134, 0.0597, 0.9216], ["Zr", 0.6931, 0.2007, 0.6283], ["O", 0.3759, 0.4726, 0.6455], ["O", 0.3353, 0.6573, 0.9666], ["Nb", 0.3033, 0.7096, 0.7816], ["O", 0.7362, 0.6146, 0.6783], ["O", 0.1192, 0.4734, 0.6481], ["O", 0.8429, 0.1713, 0.966], ["O", 0.0107, 0.9565, 0.9075], ["Nb", 0.586, 0.8527, 0.8282], ["O", 0.4969, 0.1345, 0.649], ["O", 0.6373, 0.8087, 0.6008], ["O", 0.3001, 0.0138, 0.9215], ["O", 0.9365, 0.3761, 0.7573], ["O", 0.4397, 0.8575, 0.8078], ["O", 0.1647, 0.4592, 0.9203], ["Nb", 0.452, 0.6048, 0.8841], ["O", 0.2447, 0.5538, 0.8017], ["Nb", 0.9921, 0.3415, 0.938], ["O", 0.3346, 0.657, 0.6015], ["O", 0.8009, 0.4443, 0.7136], ["O", 0.5826, 0.4254, 0.8314], ["O", 0.1655, 0.326, 0.6008], ["O", 0.5622, 0.7457, 0.6567], ["O", 0.5985, 0.7044, 0.716], ["O", 0.801, 0.3792, 0.654], ["Nb", 0.1086, 0.9127, 0.9365], ["O", 0.1641, 0.3551, 0.9653], ["Nb", 0.9653, 0.0283, 0.8306], ["Nb", 0.6858, 0.8424, 0.7476], ["O", 0.5036, 0.7633, 0.764], ["O", 0.0254, 0.9571, 0.7996], ["O", 0.0144, 0.5157, 0.5999], ["O", 0.5027, 0.0154, 0.6015], ["O", 0.1606, 0.8311, 0.9668], ["O", 0.4997, 0.0179, 0.9677], ["O", 0.0209, 0.5009, 0.8374], ["O", 0.7794, 0.0171, 0.8231], ["O", 0.6629, 0.3267, 0.9672], ["O", 0.113, 0.1872, 0.846], ["Nb", 0.4837, 0.143, 0.9396], ["O", 0.6746, 0.8672, 0.9649], ["O", 0.7327, 0.2911, 0.8591], ["O", 0.3032, 0.5112, 0.8569], ["Nb", 0.8566, 0.5231, 0.679], ["O", 0.7697, 0.039, 0.7597], ["Nb", 0.1832, 0.3502, 0.6393], ["Zr", 0.7768, 0.4959, 0.9383], ["O", 0.9529, 0.2811, 0.7049], ["O", 0.6711, 0.3292, 0.601], ["O", 0.3564, 0.1708, 0.9658], ["O", 0.0843, 0.1931, 0.6634], ["O", 0.8498, 0.7033, 0.6018], ["O", 0.8989, 0.8751, 0.8549], ["O", 0.8046, 0.7898, 0.7638], ["Nb", 0.1142, 0.3909, 0.8402], ["O", 0.7162, 0.6198, 0.9179], ["O", 0.5855, 0.3101, 0.9198], ["O", 0.7439, 0.875, 0.9078], ["O", 0.6393, 0.6502, 0.8712], ["O", 0.9842, 0.7247, 0.9195], ["Nb", 0.3463, 0.525, 0.9414], ["O", 0.8264, 0.644, 0.9677], ["O", 0.8666, 0.8844, 0.6562], ["O", 0.8886, 0.4148, 0.9135], ["Nb", 0.3427, 0.0078, 0.6286], ["O", 0.8642, 0.6446, 0.8081], ["O", 0.9816, 0.688, 0.6482], ["Nb", 0.9052, 0.1298, 0.6844], ["O", 0.7093, 0.2249, 0.7963], ["O", 0.4739, 0.4967, 0.9658], ["Nb", 0.8498, 0.7738, 0.8962], ["Nb", 0.7366, 0.0022, 0.9339], ["O", 0.6241, 0.7073, 0.8184], ["O", 0.0207, 0.9851, 0.9641], ["O", 0.9682, 0.6737, 0.7481], ["Nb", 0.9748, 0.8573, 0.6291], ["O", 0.3141, 0.8276, 0.6425], ["O", 0.3303, 0.1424, 0.6012], ["O", 0.848, 0.5992, 0.8679], ["O", 0.1626, 0.9792, 0.6441], ["Nb", 0.9835, 0.7743, 0.7832], ["Nb", 0.8893, 0.4315, 0.8707], ["Nb", 0.8499, 0.2151, 0.782], ["O", 0.5186, 0.8084, 0.8626], ["Nb", 0.0047, 0.5346, 0.7324], ["O", 0.1604, 0.7783, 0.7883], ["Nb", 0.4901, 0.6546, 0.6214], ["O", 0.0495, 0.5953, 0.6941], ["O", 0.9189, 0.1655, 0.9196], ["O", 0.5101, 0.5197, 0.6], ["O", 0.8213, 0.1694, 0.6015], ["O", 0.1606, 0.8266, 0.6007], ["O", 0.805, 0.9466, 0.7068], ["O", 0.0049, 0.2585, 0.8079]]}, "definitions": "The barrier for holes is the channel's valence edge less the insulator's, and that for electrons is the insulator's conduction edge less the channel's. By our own rule, the glass's valence edge passes over one filled level for every 20 anions, which in oxides usually puts it 0.2 to 0.7 eV under the highest, and with nitrogen can put it further. Its conduction edge passes over up to as many empty levels that are spread over fewer than ten atoms.", "run_times": ["r²SCAN and HSE06 on the channel's crystal (8 atoms): 8 s on 16 vCPUs (Intel Xeon).", "melt, quench and vibrations of the glass with PET-MAD, 6 runs (100 atoms): 1,898 to 2,114 s each on 4 vCPUs (AMD EPYC).", "r²SCAN relaxation of the glass in the DFT code, 6 runs (100 atoms): 199 to 458 s each on 16 vCPUs (AMD EPYC).", "levels of the glass in the DFT code, once with HSE06 and twice with dielectric-dependent PBE0, 6 runs (100 atoms): 321 to 491 s each on 16 vCPUs (AMD EPYC, Intel Xeon).", "melt and quench of the insulator on the channel with PET-MAD, 10 runs (273 atoms): 690 to 1,683 s each on 16 vCPUs (AMD EPYC, Intel Xeon).", "r²SCAN relaxation of the stack in the DFT code, 10 runs (369 atoms): 214 to 602 s each on 16 vCPUs (AMD EPYC, Intel Xeon)."]}